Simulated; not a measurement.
{"material": "amorphous Hf₉₂Si₈ oxide", "nominal_atomic_percent": {"Hf": 30.67, "O": 66.67, "Si": 2.67}, "how_its_cells_were_made": "The learned potential PET-MAD-S 1.6 cooled 6 melts of about 100 atoms (starting temperature 4100 to 4500 K) at 90 to 99 K/ps, with its pressure corrected to DFT's, to 45% of their starting temperature, and then to 300 K in a few ps. VASP, in r²SCAN+rVV10 without spin, then relaxed each glass's atoms and volume at 0 K. Springs kept the hot anions from pairing. So fast a quench leaves more disorder than a real glass has, and the composition may really crystallise or unmix.", "cell": "Number 4 of 6. One cell's values scatter about the glass's.", "atoms_in_the_cell": {"Hf": 31, "O": 68, "Si": 3}, "structure": {"method": "A learned potential's quench, last relaxed in r²SCAN+rVV10 by our DFT code.", "cubic_cell_side_angstrom": 10.875, "positions_angstrom": {"Hf": [[6.1, 8.48, 3.7], [8.68, 7.46, 2.26], [9.43, 0.67, 0.08], [7.74, 0.4, 3.41], [3.04, 10.41, 8.4], [3.98, 2.88, 5.18], [9.02, 7.72, 9.76], [5.97, 8.99, 7.58], [9.8, 4.69, 3.69], [4.69, 1.04, 2.17], [3.32, 5.75, 3.96], [4.05, 8.95, 0.44], [6.87, 4.49, 5.86], [1.04, 7.15, 8.52], [8.32, 1.04, 7.17], [3.33, 8.3, 5.99], [7.7, 3.35, 1.89], [0.31, 10.12, 6.44], [8.82, 7.91, 6.47], [1.06, 2.29, 1.62], [0.63, 7.65, 3.74], [5.87, 0.55, 9.88], [0.88, 2.46, 5.08], [10.16, 4.6, 10.74], [7.37, 4.27, 9.08], [5.85, 6.28, 1.15], [0.8, 9.28, 0.81], [4.49, 5.76, 8.92], [2.43, 5.91, 0.78], [10.08, 4.54, 7.19], [0.56, 2.12, 8.88]], "O": [[3.1, 2.5, 1.63], [5.04, 4.75, 4.9], [2.48, 2.17, 6.22], [0.58, 5.97, 7.15], [6.79, 10.86, 7.92], [8.89, 1.33, 1.96], [1.07, 4.4, 0.84], [8.53, 5.88, 6.2], [6.96, 6.72, 3.04], [4.0, 5.85, 2.1], [7.79, 7.25, 0.45], [6.12, 5.37, 10.1], [10.76, 2.58, 7.01], [2.24, 9.87, 5.0], [2.33, 7.94, 1.03], [8.01, 3.93, 4.0], [10.83, 0.68, 5.26], [6.97, 8.54, 5.77], [7.95, 1.07, 5.22], [4.3, 9.9, 6.77], [8.95, 5.54, 9.1], [2.27, 2.23, 10.12], [1.26, 0.36, 7.98], [2.08, 6.98, 5.1], [10.54, 8.46, 5.43], [9.58, 1.22, 8.95], [6.35, 2.46, 8.89], [3.7, 4.48, 10.77], [0.94, 9.53, 2.92], [2.52, 6.24, 9.45], [9.21, 5.04, 1.73], [5.18, 10.59, 0.72], [6.21, 5.2, 7.58], [9.72, 6.69, 3.88], [4.88, 9.6, 9.33], [4.5, 7.37, 7.51], [2.52, 3.95, 4.28], [8.15, 9.21, 3.09], [10.13, 8.1, 8.09], [4.56, 7.13, 10.58], [5.29, 8.21, 1.88], [6.52, 1.85, 2.54], [3.26, 10.33, 2.35], [10.84, 6.73, 10.28], [5.63, 2.67, 6.45], [4.21, 1.44, 4.03], [4.25, 1.2, 8.4], [2.35, 9.76, 10.2], [5.9, 10.44, 3.43], [7.58, 0.21, 10.64], [4.05, 3.86, 8.22], [6.2, 4.42, 1.69], [8.2, 3.4, 7.2], [1.61, 1.2, 3.41], [0.17, 4.09, 8.97], [8.27, 3.5, 10.76], [4.5, 7.58, 4.53], [10.86, 3.09, 3.09], [7.61, 8.02, 8.32], [4.92, 2.07, 0.1], [9.24, 10.16, 6.93], [9.88, 9.45, 10.62], [10.81, 4.31, 5.32], [10.57, 2.49, 0.03], [1.57, 6.1, 2.81], [1.93, 8.76, 7.51], [0.53, 0.38, 0.95], [10.56, 7.86, 1.8]], "Si": [[2.11, 10.54, 3.49], [3.51, 2.89, 0.06], [4.99, 2.59, 7.97]]}}, "density": {"method": "The volume that VASP's r²SCAN+rVV10 gave after the learned potential's quench.", "known_error": "It was 4% from the measured density (root mean square) in 45 oxide glasses and dense films.", "g_per_cm3": 8.66}, "thermal_conductivity": {"method": "Calculated by the harmonic theory of Allen and Feldman, in r²SCAN+rVV10 without spin, by our plane-wave PAW DFT code. That relaxed the cell's atoms again at its volume, to 0.003 eV/Å, and found its force constants by perturbation theory, at 500 eV and Γ. They were interpolated to 4×4×4 wavevectors, with the long-ranged forces of the Born charges. A mode's diffusivity sums its couplings to the others by the heat flux, and we gave that sum's delta function a Gaussian's standard deviation of 1.1 meV, which is four spacings of the lower half of the modes. The modes have Bose–Einstein statistics, and the structure is frozen at every temperature. Anharmonicity, the long free paths of sound waves, any electrons' heat and a film's interfaces are left out.", "known_error": "It usually reads low, and it failed its check on films. For about 55 bulk oxide glasses at room temperature, it gave a median 0.8 of the measured value, and 0.65 to 1.1 for eight in ten. About a quarter of those were measured as diffusivities, which we multiplied by our own heat capacities. For 19 oxide and nitride films the median was 0.8 too, but that range was 0.5 to 1.6, and it predicted the changes between one laboratory's films no better than assuming none. In–Zn and In–Ga–Zn oxides read 0.45 to 0.75, and no oxide of Hf or Zr could be checked. Other temperatures are nearly unchecked, and the cold values can be much lower still, as Si₃N₄'s was at 100 K.", "at_300_k_w_per_m_k": 0.776, "along_x_y_and_z_at_300_k_w_per_m_k": [0.837, 0.726, 0.766], "by_temperature_w_per_m_k": {"100 K": 0.39, "150 K": 0.532, "200 K": 0.64, "250 K": 0.719, "300 K": 0.776, "400 K": 0.849, "500 K": 0.89, "600 K": 0.915}}, "dielectric_response": {"method": "Perturbation theory in r²SCAN+rVV10 by our DFT code, on a shifted 2×2×2 mesh, with the ions' part from the harmonic modes at Γ. One soft mode can dominate that part in a cell.", "known_error": "These weren't themselves checked against measurements. In 356 oxide cells both constants were a median 2% above those of a method in VASP, whose static constant erred by about 25% against measured oxides. That one was 1.6 to 1.8 times too high for five of nine films with much La or Zr, and only 0.4 to 0.6 of the four highest measured constants, those of Nb₂O₅, SrTa₂O₆, LaLuO₃ and a bismuth borate.", "electronic_dielectric_constant": 4.12, "static_dielectric_constant": 16.7, "mean_born_charges_e": {"Hf": 4.96, "O": -2.42, "Si": 3.57}}, "run_times": ["r²SCAN+rVV10 relaxation, perturbation theory with a field and Allen–Feldman sums in our DFT code (102 atoms): 919 s on 16 vCPUs (AMD EPYC)."]}